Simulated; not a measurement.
{"formula": "Y2O3", "space_group": "Ia-3", "property": "a dopant's or impurity's charge states, levels and formation energy", "of": {"defect": "V on Y's site", "site": ["Y", "24d", 0.2826, 0, 0.25]}, "series": ["Guests on Y's site in Y2O3 (Ia-3)", "V on Y's site in different crystals"], "results": {"r²SCAN": {"method": {"name": "r²SCAN supercell at one k-point, searched from several starting structures in PBEsol, corrected for its size, and set against HSE06's band edges, with the energies of the states that are stable or nearly so from a larger supercell of 160 atoms", "program": "VASP 6.6.1 for the supercells and the alignment of the band edges, and our DFT code for the host's permittivities, gap in HSE06 and competing phases, with our own scripts for the search, the relaxations and the size correction", "known_error": "As it's run here, against 45 measured levels of 3d metals on a site (19 in Si or Ge), this method was 0.21 eV off on average, or 17% of the gap (101% at worst), and mostly too high, where guessing mid-gap is 24% off. Any that it didn't find in the gap (8) count as at its edge. That missed our pass mark, since it often mistook the change from one guest to another. As it's run here, 30 levels of 3d metals were 0.19 eV from measured ones on average, or 22% of their mean depth, and mostly too high. Any that it didn't find in the gap (1) count as at its edge. The tests of the method as it's run here weren't blind: the calculation, and our rules for which values count, were refined after results on those cases had been seen, though nothing was fitted to them. With earlier builds and no larger supercell, a blind test passed our mark on 28 levels of Ti to Cu, nearly all in tetrahedral semiconductors, whose depths were 0.18 eV from measured ones on average (21% of the mean depth), though both in gaps of over 3.5 eV were 0.8 eV too high. Formation energies were checked only for 8 interstitial 3d metals in Si, and were 0.43 eV (16%) from measured ones on average, and mostly too low.", "formation_energies": "They are VASP's, all lowered by 0.15 eV, which is our DFT code's difference from it on single points at a charge of +1, each with its own elements. That is because VASP's PAW files here are lighter. At a charge of +3 the shifted energy still lies about 0.12 eV above our DFT code's."}, "values": {"host_band_gap_in_HSE06_eV": 5.65, "stable_charges": [2, 1, 0, -1], "further_charges_may_be_stable": true, "transition_levels": [{"charges": "+2/+1", "above_valence_band_eV": 2.27, "below_conduction_band_eV": 3.39}, {"charges": "+1/0", "above_valence_band_eV": 2.93, "below_conduction_band_eV": 2.72}, {"charges": "0/-1", "above_valence_band_eV": 4.39, "below_conduction_band_eV": 1.27}], "formation_energy_with_fermi_level_at_valence_band_top_eV": {"+2": -4.09, "+1": -1.82, "0": 1.11, "-1": 5.5, "-2": 11.29, "-3": 17.39}, "formation_energy_with_fermi_level_in_mid_gap_eV": 1.0, "growth_for_these_energies": {"favours_the_defect": "most", "chemical_potentials_from_elements_at_0_K_eV": {"V": -0.05, "Y": -2.87}, "in_equilibrium_with": ["solid YVO₃"]}, "unpaired_electrons": {"+2": 0, "+1": 1, "0": 2, "-1": 3}, "capture_of_a_carrier": {"charge_before": 0, "captures": "hole", "zero_phonon_line_eV": 2.93, "relaxation_energy_eV": 1.14, "mean_phonon_energy_meV": 60, "huang_rhys_factor": 19.0, "classical_barrier_to_nonradiative_capture_eV": 0.71, "emission_peak_if_radiative_eV": 1.8, "emission_width_at_300_K_eV": 0.68}}, "bader_charges": {"method": "Bader's partition of r²SCAN's density in our DFT code, on VASP's structures and spins, in units of e. They are usually much smaller than formal charges.", "by_the_cell's_charge": {"+3": {"guest": 2.32, "atom_that_it_replaces": 2.21, "nearest_neighbours": [{"element": "O", "count": 4, "mean_charge": -1.2, "in_the_perfect_crystal": -1.47}]}, "+2": {"guest": 2.32, "atom_that_it_replaces": 2.21, "nearest_neighbours": [{"element": "O", "count": 4, "mean_charge": -1.21, "in_the_perfect_crystal": -1.47}]}, "+1": {"guest": 2.16, "atom_that_it_replaces": 2.21, "nearest_neighbours": [{"element": "O", "count": 4, "mean_charge": -1.34, "in_the_perfect_crystal": -1.47}]}, "0": {"guest": 1.92, "atom_that_it_replaces": 2.21, "nearest_neighbours": [{"element": "O", "count": 6, "mean_charge": -1.43, "in_the_perfect_crystal": -1.47}]}, "−1": {"guest": 1.51, "atom_that_it_replaces": 2.21, "nearest_neighbours": [{"element": "O", "count": 6, "mean_charge": -1.46, "in_the_perfect_crystal": -1.47}]}}}, "second_code": {"method": "Our DFT code repeated the stable states in r²SCAN as single points on VASP's structures and spins, with its own PAW files and its own energies of the elements. It then searched each for a lower electronic state, with the spin free and the atoms held. The structures, the band edges, any change in a larger supercell and any hydrogen-like estimate are taken from the first calculation, so those aren't checked.", "levels_above_valence_band": {"(+2/+1)": {"VASP_eV": 2.27, "dft_eV": 2.35, "difference_as_percent_of_the_gap": 1.4}, "(+1/0)": {"VASP_eV": 2.93, "dft_eV": 3.01, "difference_as_percent_of_the_gap": 1.3}, "(0/−1)": {"VASP_eV": 4.39, "dft_eV": 4.42, "difference_as_percent_of_the_gap": 0.6}}, "formation_energy_from_the_elements_in_mid_gap": {"VASP_eV": 3.97, "dft_eV": 3.82, "difference_as_percent": -3.7}, "search_by_charge": {"+3": "It found no state more than 0.05 eV lower.", "+2": "It found no state more than 0.05 eV lower.", "+1": "It found no state more than 0.05 eV lower.", "0": "It found no state more than 0.05 eV lower.", "−1": "It found no state more than 0.05 eV lower."}}, "g0w0": {"method": "Our DFT code ran G₀W₀ from r²SCAN, without spin–orbit coupling, on the host's own cell, with a k-mesh of 2×2×2, and on the defect's closed shells, with the supercell's 80 sites and one k-point. A closed shell's quasiparticle gives the level with the atoms held, and our own code corrects that for the cell's size, taking its charge as a point. VASP's energy of the relaxation that follows is added where an electron leaves, and subtracted where one arrives. A level that takes several electrons at once is the mean of its steps. These levels weren't converged in the cell's size or checked against measurements, and a d or f level can depend strongly on the functional from which G₀W₀ starts.", "host's_gap_eV": 6.19, "levels": {"(+2/+1)": {"r²SCAN's_level_as_percent_of_HSE06's_gap": 40, "G₀W₀'s_level_above_its_valence_band_eV": 2.32, "as_percent_of_its_gap": 37, "steps": [{"from_charge": 2, "to_charge": 1, "G₀W₀'s_level_with_the_atoms_held_eV": 3.48, "r²SCAN's_relaxation_energy_eV": 1.13, "change_in_a_larger_supercell_eV": -0.03}]}}}}, "HSE06": {"method": {"name": "HSE06 supercell at one k-point, with the atoms relaxed from where r²SCAN left them after a search in PBEsol, and also from where the other hybrid did, and corrected for its size, with r²SCAN's changes of energy in a larger supercell of 160 atoms", "program": "Our DFT code, after the semilocal runs in VASP 6.6.1, with our own scripts for the search, the relaxations and the size correction", "known_error": "As it's run here, against 45 measured levels of 3d metals on a site (19 in Si or Ge), this method was 0.18 eV off on average, or 16% of the gap (101% at worst), where guessing mid-gap is 24% off. Any that it didn't find in the gap (7) count as at its edge. That missed our pass mark, since it often mistook the change from one guest to another. As it's run here, 30 levels of 3d metals were 0.18 eV from measured ones on average, or 21% of their mean depth. Any that it didn't find in the gap (5) count as at its edge. The tests of the method as it's run here weren't blind: the calculation, and our rules for which values count, were refined after results on those cases had been seen, though nothing was fitted to them."}, "values": {"host_band_gap_eV": 5.65, "stable_charges": [2, 1, 0, -1], "further_charges_may_be_stable": true, "transition_levels": [{"charges": "+2/+1", "above_valence_band_eV": 2.0, "below_conduction_band_eV": 3.65}, {"charges": "+1/0", "above_valence_band_eV": 2.65, "below_conduction_band_eV": 3.0}, {"charges": "0/-1", "above_valence_band_eV": 4.29, "below_conduction_band_eV": 1.36}], "capture_of_a_carrier": {"charge_before": 1, "captures": "electron", "zero_phonon_line_eV": 3.0, "relaxation_energy_eV": 1.39, "mean_phonon_energy_meV": 71, "huang_rhys_factor": 19.6, "classical_barrier_to_nonradiative_capture_eV": 0.47, "emission_peak_if_radiative_eV": 1.61, "emission_width_at_300_K_eV": 0.79}}}, "DD-RSH-CAM": {"method": {"name": "DD-RSH-CAM supercell at one k-point, with the atoms relaxed from where r²SCAN left them after a search in PBEsol, and also from where the other hybrid did, and corrected for its size, with r²SCAN's changes of energy in a larger supercell of 160 atoms", "program": "Our DFT code, after the semilocal runs in VASP 6.6.1, with our own scripts for the search, the relaxations and the size correction", "known_error": "As it's run here, against 42 measured levels of 3d metals on a site (19 in Si or Ge), this method was 0.23 eV off on average, or 19% of the gap (89% at worst), where guessing mid-gap is 24% off. Any that it didn't find in the gap (7) count as at its edge. That missed our pass mark, since it often mistook the change from one guest to another. It gave no value for 3 more. As it's run here, 27 levels of 3d metals were 0.44 eV from measured ones on average, or 51% of their mean depth. We count that as a miss. Any that it didn't find in the gap (7) count as at its edge. It gave no value for 3 more, which may be the harder ones. The tests of the method as it's run here weren't blind: the calculation, and our rules for which values count, were refined after results on those cases had been seen, though nothing was fitted to them."}, "values": {"host_band_gap_eV": 7.08, "stable_charges": [2, 1, 0, -1, -2], "further_charges_may_be_stable": true, "transition_levels": [{"charges": "+2/+1", "above_valence_band_eV": 2.38, "below_conduction_band_eV": 4.7}, {"charges": "+1/0", "above_valence_band_eV": 2.97, "below_conduction_band_eV": 4.12}, {"charges": "0/-1", "above_valence_band_eV": 5.16, "below_conduction_band_eV": 1.92}, {"charges": "-1/-2", "above_valence_band_eV": 7.03, "below_conduction_band_eV": 0.05}], "capture_of_a_carrier": {"charge_before": 1, "captures": "electron", "zero_phonon_line_eV": 4.12, "relaxation_energy_eV": 1.72, "mean_phonon_energy_meV": 75, "huang_rhys_factor": 22.9, "classical_barrier_to_nonradiative_capture_eV": 0.83, "emission_peak_if_radiative_eV": 2.4, "emission_width_at_300_K_eV": 0.89}}}}, "agreement": "The functionals r²SCAN, HSE06 and DD-RSH-CAM agree that this defect can turn positive (a donor level) or negative (an acceptor level), but not on its charges: in r²SCAN and HSE06 it is stable at a charge of +2, +1, 0 and −1; in DD-RSH-CAM at +2, +1, 0, −1 and −2. A level counts here however deep it is, and needn't dope the crystal. Further charges may be stable in each. Of the levels that can be compared, (+1/0) differs most: r²SCAN, HSE06 and DD-RSH-CAM put it 52%, 47% and 42% of the way up their gaps, and differ by 10% of the gap. These results aren't independent: the hybrids start from r²SCAN's structures and spins, or from each other's, and try no other charge, and r²SCAN takes HSE06's band edges. At a charge of −2 the two hybrids ended in different structures. Each tried the other's only where its notes say so, and no value of r²SCAN's comes from either.", "formation_energy_from_the_elements_in_mid_gap": {"about": "The guest comes from its element at 0 K, and any atom that it replaces returns to its own, so no compound limits their chemical potentials. The Fermi level is in the middle of HSE06's gap, and each method has its own lowest charge there. The elements have r²SCAN's structures and magnetic orders in each method, but for weak moments and moves worth under 0.05 eV, and any change that r²SCAN found in a larger supercell is added in each. Unless it's noted otherwise, the r²SCAN and rev-vdW-DF2 values are VASP's, shifted by our DFT code's difference from it on single points in r²SCAN. The HSE06 value comes from the same code and supercells as its levels, with no dispersion forces. The rev-vdW-DF2 value comes from single points in VASP on r²SCAN's structures and spins, at each charge within 0.5 eV of the lowest in r²SCAN. HSE06's and rev-vdW-DF2's formation energies haven't been checked against measurements. The charge in mid-gap is +1 in r²SCAN, 0 in HSE06, +1 in rev-vdW-DF2. HSE06's value rests on elemental V and Y, and a hybrid is poorly suited to a metal with partly filled d bands.", "r²SCAN": {"program": "VASP, shifted towards our DFT code", "charge": 1, "energy_eV": 3.82}, "HSE06": {"program": "our DFT code", "charge": 0, "energy_eV": 3.29, "by_charge_with_fermi_level_at_valence_band_top_eV": {"+2": -1.36, "+1": 0.64, "0": 3.29, "−1": 7.58}}, "rev-vdW-DF2": {"program": "VASP, shifted towards our DFT code", "charge": 1, "energy_eV": 4.07}, "agreement": {"on_the_sign": "they agree", "spread_eV": 0.78, "spread_as_percent_of_the_mean_size": 21}}, "explaining_quantities": {"about": "These are for the first supercell, and the charges that came out stable, except those whose energy is only an estimate. Each functional relaxes from the last one's structure, and stops once it's predicted to gain under 8 meV more (16 in r²SCAN, after its first step), so distances may be a few hundredths of an Å off its own minimum, or still the last one's. One k-point can split bonds that should be equal, by as much as 6% for a soft centre in a narrow gap, and so a splitting of that size doesn't show a real distortion. A guest's move off its site may be false too. Orbitals are Kohn–Sham ones at the supercell's one k-point, which misses the band edges, and count from that functional's own valence-band top with no correction for the cell's charge, so they aren't transition levels. The nearest atoms needn't all be bonded.", "host_band_edges_on_r²SCAN's_structure_with_the_mean_potentials_aligned": {"r²SCAN": {"valence_band_top_eV": 0.0, "conduction_band_bottom_eV": 4.67}, "HSE06": {"valence_band_top_eV": -0.74, "conduction_band_bottom_eV": 4.92}}, "host_static_permittivity_in_r²SCAN_principal_values": [12.8, 12.8, 12.8], "r²SCAN": {"moments_and_shares": "within VASP's atomic spheres", "nearest_atoms_of_the_replaced_atom_Å": {"O": [2.25, 2.25, 2.27, 2.27, 2.33, 2.33]}, "by_charge": {"+3": {"is_settled": false, "nearest_atoms_Å": {"O": [1.76, 1.78, 1.78, 1.79, 2.37, 2.92]}, "guest_off_its_site_Å": 0.23, "largest_move_of_a_host_atom_Å": 0.62, "the_cell's_moment_μB": 1, "moment_on_the_guest_μB": -0.02, "highest_filled_orbital": {"eV": -0.06, "percent_on_the_guest": 0}, "lowest_empty_orbital": {"eV": 0.6, "percent_on_the_guest": 0}}, "+2": {"nearest_atoms_Å": {"O": [1.78, 1.78, 1.8, 1.8, 2.55, 2.56]}, "guest_off_its_site_Å": 0.2, "largest_move_of_a_host_atom_Å": 0.56, "the_cell's_moment_μB": 0, "highest_filled_orbital": {"eV": -0.01, "percent_on_the_guest": 0}, "lowest_empty_orbital": {"eV": 2.26, "percent_on_the_guest": 80}}, "+1": {"no_atom_moved_in_this_functional": true, "nearest_atoms_Å": {"O": [1.89, 1.89, 1.94, 1.95, 2.36, 2.37]}, "guest_off_its_site_Å": 0.07, "largest_move_of_a_host_atom_Å": 0.43, "the_cell's_moment_μB": 1, "moment_on_the_guest_μB": 0.99, "highest_filled_orbital": {"eV": 1.68, "percent_on_the_guest": 79}, "lowest_empty_orbital": {"eV": 2.67, "percent_on_the_guest": 82}}, "0": {"no_atom_moved_in_this_functional": true, "nearest_atoms_Å": {"O": [2.07, 2.07, 2.07, 2.08, 2.28, 2.28]}, "guest_off_its_site_Å": 0.0, "largest_move_of_a_host_atom_Å": 0.21, "the_cell's_moment_μB": 2, "moment_on_the_guest_μB": 1.85, "highest_filled_orbital": {"eV": 2.2, "percent_on_the_guest": 84}, "lowest_empty_orbital": {"eV": 3.71, "percent_on_the_guest": 84}}, "-1": {"nearest_atoms_Å": {"O": [2.19, 2.21, 2.21, 2.27, 2.31, 2.39]}, "guest_off_its_site_Å": 0.08, "largest_move_of_a_host_atom_Å": 0.07, "the_cell's_moment_μB": 3, "moment_on_the_guest_μB": 2.58, "highest_filled_orbital": {"eV": 3.54, "percent_on_the_guest": 87}, "lowest_empty_orbital": {"eV": 5.04, "percent_on_the_guest": 4}}}}, "HSE06": {"moments_and_shares": "Hirshfeld's and Voronoi's, in our DFT code", "nearest_atoms_of_the_replaced_atom_Å": {"O": [2.25, 2.25, 2.27, 2.27, 2.33, 2.33]}, "by_charge": {"+3": {"is_settled": false, "nearest_atoms_Å": {"O": [1.73, 1.75, 1.76, 1.76, 2.34, 2.97]}, "guest_off_its_site_Å": 0.23, "largest_move_of_a_host_atom_Å": 0.66, "the_cell's_moment_μB": 1, "moment_on_the_guest_μB": -0.01, "highest_filled_orbital": {"eV": -0.06, "percent_on_the_guest": 0}, "lowest_empty_orbital": {"eV": 1.97, "percent_on_the_guest": 0}}, "+2": {"nearest_atoms_Å": {"O": [1.74, 1.74, 1.77, 1.77, 2.63, 2.64]}, "guest_off_its_site_Å": 0.24, "largest_move_of_a_host_atom_Å": 0.6, "the_cell's_moment_μB": 0, "highest_filled_orbital": {"eV": 0.07, "percent_on_the_guest": 0}, "lowest_empty_orbital": {"eV": 3.84, "percent_on_the_guest": 71}}, "+1": {"nearest_atoms_Å": {"O": [1.87, 1.87, 1.93, 1.94, 2.36, 2.37]}, "guest_off_its_site_Å": 0.07, "largest_move_of_a_host_atom_Å": 0.45, "the_cell's_moment_μB": 1, "moment_on_the_guest_μB": 0.96, "highest_filled_orbital": {"eV": 0.93, "percent_on_the_guest": 61}, "lowest_empty_orbital": {"eV": 4.24, "percent_on_the_guest": 75}}, "0": {"no_atom_moved_in_this_functional": true, "nearest_atoms_Å": {"O": [2.07, 2.07, 2.07, 2.08, 2.27, 2.27]}, "guest_off_its_site_Å": 0.0, "largest_move_of_a_host_atom_Å": 0.21, "the_cell's_moment_μB": 2, "moment_on_the_guest_μB": 1.85, "highest_filled_orbital": {"eV": 1.47, "percent_on_the_guest": 71}, "lowest_empty_orbital": {"eV": 5.29, "percent_on_the_guest": 74}}, "-1": {"nearest_atoms_Å": {"O": [2.23, 2.24, 2.25, 2.29, 2.31, 2.37]}, "guest_off_its_site_Å": 0.05, "largest_move_of_a_host_atom_Å": 0.08, "the_cell's_moment_μB": 3, "moment_on_the_guest_μB": 2.69, "highest_filled_orbital": {"eV": 3.16, "percent_on_the_guest": 81}, "lowest_empty_orbital": {"eV": 6.05, "percent_on_the_guest": 1}}}}, "DD-RSH-CAM": {"moments_and_shares": "Hirshfeld's and Voronoi's, in our DFT code", "nearest_atoms_of_the_replaced_atom_Å": {"O": [2.25, 2.26, 2.27, 2.27, 2.32, 2.32]}, "by_charge": {"+3": {"is_settled": false, "nearest_atoms_Å": {"O": [1.72, 1.73, 1.74, 1.75, 2.36, 2.99]}, "guest_off_its_site_Å": 0.23, "largest_move_of_a_host_atom_Å": 0.69, "the_cell's_moment_μB": 1, "moment_on_the_guest_μB": -0.01, "highest_filled_orbital": {"eV": -0.03, "percent_on_the_guest": 0}, "lowest_empty_orbital": {"eV": 4.51, "percent_on_the_guest": 1}}, "+2": {"nearest_atoms_Å": {"O": [1.71, 1.71, 1.73, 1.73, 2.79, 2.8]}, "guest_off_its_site_Å": 0.29, "largest_move_of_a_host_atom_Å": 0.67, "the_cell's_moment_μB": 0, "highest_filled_orbital": {"eV": 0.12, "percent_on_the_guest": 0}, "lowest_empty_orbital": {"eV": 6.07, "percent_on_the_guest": 70}}, "+1": {"nearest_atoms_Å": {"O": [1.85, 1.85, 1.92, 1.92, 2.34, 2.35]}, "guest_off_its_site_Å": 0.06, "largest_move_of_a_host_atom_Å": 0.47, "the_cell's_moment_μB": 1, "moment_on_the_guest_μB": 0.98, "highest_filled_orbital": {"eV": 0.11, "percent_on_the_guest": 17}, "lowest_empty_orbital": {"eV": 6.38, "percent_on_the_guest": 74}}, "0": {"nearest_atoms_Å": {"O": [2.07, 2.08, 2.08, 2.08, 2.26, 2.26]}, "guest_off_its_site_Å": 0.02, "largest_move_of_a_host_atom_Å": 0.2, "the_cell's_moment_μB": 2, "moment_on_the_guest_μB": 1.87, "highest_filled_orbital": {"eV": 0.4, "percent_on_the_guest": 44}, "lowest_empty_orbital": {"eV": 7.46, "percent_on_the_guest": 39}}, "-1": {"nearest_atoms_Å": {"O": [2.25, 2.26, 2.27, 2.29, 2.31, 2.39]}, "guest_off_its_site_Å": 0.04, "largest_move_of_a_host_atom_Å": 0.1, "the_cell's_moment_μB": 3, "moment_on_the_guest_μB": 2.74, "highest_filled_orbital": {"eV": 2.46, "percent_on_the_guest": 80}, "lowest_empty_orbital": {"eV": 7.51, "percent_on_the_guest": 1}}, "-2": {"nearest_atoms_Å": {"O": [2.11, 2.18, 2.19, 2.29, 2.51, 2.98]}, "guest_off_its_site_Å": 0.39, "largest_move_of_a_host_atom_Å": 0.33, "the_cell's_moment_μB": 2, "moment_on_the_guest_μB": 2.56, "highest_filled_orbital": {"eV": 5.17, "percent_on_the_guest": 14}, "lowest_empty_orbital": {"eV": 7.51, "percent_on_the_guest": 1}}}}}, "structure": {"host": {"relaxed_in": "r²SCAN", "relaxed_by": "our DFT code", "cell": {"a": 10.609}, "sites": [["Y", "8a", 0, 0, 0], ["Y", "24d", 0.2826, 0, 0.25], ["O", "48e", 0.0983, 0.1408, 0.6299]], "starting_structure": "a measured one from the Crystallography Open Database"}, "defect_in_r²SCAN": {"supercell_vectors_Å": [[0.0, 0.0, -10.609], [0.0, 10.609, 0.0], [10.609, 0.0, 0.0]], "the_16_nearest_atoms_from_the_guest_by_charge_Å": {"+3, not settled": [["O", -1.24, 0.85, 0.91], ["O", -1.09, -0.99, -1.01], ["O", 0.78, -1.22, 1.03], ["O", 0.79, 0.92, -1.31], ["O", 1.43, 1.41, 1.25], ["O", 1.69, -1.85, -1.51], ["Y", -0.09, 2.27, 2.62], ["Y", 2.52, 2.54, -0.32], ["Y", 2.55, 0.0, 2.58], ["Y", -0.13, -2.45, -2.79], ["Y", 2.58, -0.09, -2.76], ["Y", 2.57, -2.77, 0.33], ["Y", -2.81, -0.12, 2.63], ["Y", -2.82, 2.63, 0.25], ["Y", -2.8, -0.02, -2.75], ["Y", -2.8, -2.77, -0.36]], "+2": [["O", -1.2, -0.91, -0.95], ["O", -1.2, 0.9, 0.95], ["O", 0.72, -1.12, 1.22], ["O", 0.71, 1.12, -1.22], ["O", 1.5, 1.55, 1.36], ["O", 1.51, -1.55, -1.36], ["Y", -0.09, 2.33, 2.67], ["Y", -0.09, -2.33, -2.67], ["Y", 2.5, 2.63, -0.27], ["Y", 2.51, -2.63, 0.27], ["Y", 2.52, 0.06, 2.63], ["Y", 2.52, -0.07, -2.64], ["Y", -2.81, 0.04, -2.69], ["Y", -2.81, -0.04, 2.68], ["Y", -2.81, 2.69, 0.31], ["Y", -2.81, -2.69, -0.31]], "+1": [["O", 0.61, -1.2, 1.33], ["O", 0.61, 1.19, -1.33], ["O", -1.38, 0.93, 1.01], ["O", -1.38, -0.93, -1.02], ["O", 1.34, 1.46, 1.28], ["O", 1.35, -1.47, -1.29], ["Y", -0.24, 2.29, 2.63], ["Y", -0.24, -2.29, -2.63], ["Y", 2.38, 0.03, 2.63], ["Y", 2.37, -0.03, -2.63], ["Y", 2.36, 2.63, -0.29], ["Y", 2.36, -2.63, 0.29], ["Y", -2.9, -0.04, 2.63], ["Y", -2.9, 0.04, -2.63], ["Y", -2.9, 2.64, 0.33], ["Y", -2.9, -2.64, -0.33]], "0": [["O", -1.5, -0.95, -1.06], ["O", 0.69, -1.29, 1.47], ["O", 0.69, 1.29, -1.47], ["O", -1.5, 0.96, 1.06], ["O", 1.25, -1.44, -1.24], ["O", 1.25, 1.44, 1.24], ["Y", 2.28, 0.0, -2.61], ["Y", 2.28, 0.0, 2.61], ["Y", -0.32, -2.27, -2.61], ["Y", -0.32, 2.27, 2.61], ["Y", 2.28, 2.62, -0.32], ["Y", 2.28, -2.62, 0.32], ["Y", -2.96, 0.03, -2.62], ["Y", -2.96, -0.03, 2.62], ["Y", -2.96, 2.63, 0.33], ["Y", -2.96, -2.62, -0.33]], "-1": [["O", -1.59, -0.94, -1.18], ["O", 0.78, -1.32, 1.59], ["O", -1.59, 1.08, 1.09], ["O", 1.26, -1.39, -1.28], ["O", 1.26, 1.51, 1.2], ["O", 0.8, 1.47, -1.71], ["Y", 2.26, -2.55, 0.3], ["Y", 2.27, 0.05, 2.57], ["Y", -0.34, -2.19, -2.65], ["Y", -0.34, 2.32, 2.55], ["Y", 2.26, 0.08, -2.65], ["Y", 2.25, 2.67, -0.4], ["Y", -2.96, 0.05, 2.57], ["Y", -0.36, -2.92, 2.59], ["Y", -2.97, -2.55, -0.39], ["O", 3.68, -0.98, 1.11]]}}}, "notes": {"on all the methods": ["Charges from +3 to −4 were calculated, in a supercell of 80 atoms whose images lie 10.6 Å apart. There, at one mean-value k-point, away from Γ, VASP relaxed 146 defect structures with PBEsol, and then, with r²SCAN, the best at each charge that the defect held. A relaxation stops, often at its first step in the second functional, once it is predicted to gain under 4 meV more in the first or 8 meV in the second (16 after its first step), and that gain is counted. One that runs out of steps may have up to 50 meV left. The size correction (after Kumagai and Oba) uses a static permittivity of 12.8. Of the structures in PBEsol, 52 began from random distortions on the reported site, at charges of +3, +2, +1, 0, −1, −2 and −3. Where PBEsol left other forms near the best there, the lowest few were relaxed in r²SCAN too. Last, nine in PBEsol began from the best structure of a nearby charge. That stage, with its finds carried to nearby charges, lowered the first supercell's own state by 0.89 eV at +3. Since the first supercell's size can decide between close structures, three more of them, at charges of +2 and −1, were relaxed in r²SCAN in a larger one too. No clearly lower state came of that. Each of two sites of Y had its own search through the charges. The numbers here are for the site Y2, on which the defect costs least in r²SCAN, to within 0.05 eV, at a charge of 0.", "The levels on the other site are only for information, and are from r²SCAN's energies in the first supercell, counted from HSE06's valence-band top. On Y1 it costs as much in mid-gap, and has (+2/+1) at 2.02 eV; (+1/0) at 2.93 eV; (0/−1) at 4.09 eV; (−1/−2) at 5.62 eV.", "Only the nearest neighbours are listed, so longer bonds may be left out.", "An element's sites are numbered in the order in which the structure lists them.", "Every value leaves out spin–orbit coupling, which in r²SCAN hardly changes the host's gap.", "The host was relaxed with its symmetry kept. On a coarser k-mesh that both codes took, VASP's gap with the supercell's PAW files differs from our DFT code's in HSE06 by −0.007 eV (−0.1%), and in DD-RSH-CAM by −0.018 eV (−0.3%).", "DD-RSH-CAM's share of exact exchange comes from the electronic permittivity in r²SCAN, and wasn't made self-consistent. Fitted to the screening in the random-phase approximation on r²SCAN's bands, its inverse range is 1.37 Å⁻¹.", "The search can still miss a lower structure. In 91 settled defects of a random sample, twelve further random starting structures at each charge that they held lowered the least energy at some Fermi level by over 0.1 eV in 11, in r²SCAN's first supercell. The median of those falls was 0.4 eV (17% of the gap), and the largest 1.9 eV. Counting unstable charges too, 27 of 424 states fell by over 0.1 eV. This record's values include no such further random structures.", "To scale any error here, 0.1 eV is 1.8% of this crystal's gap in HSE06. The tests and other runs of ours that the methods' notes cite mostly used earlier builds of the programs."], "on r²SCAN": ["Aligned by the mean electrostatic potential, HSE06's valence-band top lies 0.74 eV below r²SCAN's, and its conduction-band bottom 0.24 eV above r²SCAN's, whose gap is 4.67 eV with the supercell's settings. Unless it is said below, a deep level stays put while those edges move, so its depth changes by that edge's shift.", "With r²SCAN, VASP also relaxed the states that are stable or nearly so in a larger supercell, of 160 atoms whose images lie 15.0 Å apart, and corrected them likewise. That changed their energies by +0.12 eV at +3, +0.03 eV at +2, 0.00 eV at +1, −0.01 eV at 0, 0.00 eV at −1, +0.01 eV at −2 and +0.38 eV at −3. The results include those changes, while the structures and the relaxation that follows a capture are the first cell's. Any other charge takes the change of the nearest one that was repeated. Counting from the valence-band top, the first cell alone gave (+3/+2) at 0.40 eV; (+2/+1) at 2.30 eV; (+1/0) at 2.94 eV; (0/−1) at 4.38 eV. Not all of that is settled.", "At a charge of +2, it has 4 O at 1.78 to 1.80 Å, where Y had 6 O at 2.25 to 2.33 Å (of which 2 O are now 2.55 Å away). At a charge of +1, with one unpaired electron and 92% of the atoms' spin on one V, it has 6 O at 1.89 to 2.37 Å, where Y had 6 O at 2.25 to 2.33 Å. At a charge of +3, with one unpaired electron and 61% of the atoms' spin on one O, it has 5 O at 1.76 to 2.37 Å, where Y had 6 O at 2.25 to 2.33 Å (of which 1 O is now 2.92 Å away). At a charge of 0, with two unpaired electrons and 98% of the atoms' spin on one V, it has 6 O at 2.07 to 2.28 Å, where Y had 6 O at 2.25 to 2.33 Å. At a charge of −1, with three unpaired electrons and 96% of the atoms' spin on one V, it has 6 O at 2.19 to 2.39 Å, where Y had 6 O at 2.25 to 2.33 Å.", "At a charge of 0 the defect can capture a hole from the valence-band top, which frees 2.93 eV. The atoms then move, by 1.9 amu^½ Å in mass-weighted distance, and give 1.14 eV to phonons, so the emission peaks at 1.80 eV. Of that relaxation, 0.34 eV is the correction for the cell's size, mostly for the ions' polarisation beyond it. The motion and its forces are only those within the cell. By the forces that set off that motion, the phonons' mean energy is 60 meV, and so the Huang–Rhys factor is 19. That makes the band 0.61 eV wide at half its height in the cold, and 0.68 eV at 300 K. The two states' parabolas cross 0.71 eV up, which is the classical barrier to capture without light. Any error in HSE06's gap passes into these energies. Stiff modes rule the phonons' mean energy, so the Huang–Rhys factor is a lower bound. This isn't the light of a transition within V's own d or f shells, which wasn't calculated. The hole is taken from its band's edge, though by this method it first traps itself in this crystal, by 0.51 eV, which would lower the zero-phonon line by as much. In our tests of an earlier version of this method in GaN, emission peaks were 0.15 to 0.9 eV too low, or 4 to 26% of its gap.", "Where V has a partly filled d or f shell, its levels are less sure, since r²SCAN misplaces such a shell.", "At a charge of +3 the last hole lies on the host, is repelled by the defect, and is bound by less than the valence-band top moves from r²SCAN to HSE06, so that charge isn't counted. Whether a charge more positive than +2 is stable isn't known, since that turns on an energy that this method can't give.", "These numbers aren't settled, and are only for information. With the Fermi level at the valence-band top, the formation energy came out at −4.40 eV at a charge of +3. Counted from the valence-band top, the runs put the level (+3/+2) at 0.31 eV.", "With the Fermi level at the valence-band top, the formation energy is 23.70 eV at a charge of −4. By these runs that charge is never stable, and in a larger cell the defect may not keep it.", "O₂ is taken as no richer than at 1000 K and 1 bar, and all else is at 0 K. With the Fermi level less than 2.04 eV above the valence-band top, or less than 0.16 eV below the conduction-band bottom, its energy is below zero, so it would form until it had pushed the Fermi level back.", "HSE06 often makes so wide a gap too narrow, by a few tenths of an eV or, in the widest, by over 2 eV, so levels may lie further from one edge or both than is given, and one just inside the true gap may be missed. The edges' error also passes into the formation energies of charged states, and of those with a shallow or localised carrier.", "The chemical potentials rest on energies at 0 K in r²SCAN, by our DFT code, of the elements, the host and any competing phases, each relaxed within its symmetry and searched for lower magnetic states in small cells. Those phases were picked from lists of known and predicted crystals by earlier calculations and learned potentials' estimates, so one may have been missed. Unmeasured cells that seem to be only the host with a little of the guest weren't counted.", "The formation energy depends only on the difference between the two chemical potentials, and other pairs may give the same."], "on HSE06": ["Our DFT code then relaxed the perfect cell and eleven of the defect's structures in HSE06, on the same lattice. The perfect cell's atoms hardly moved. The valence-band top and the gap of 5.65 eV are HSE06's by our DFT code for the crystal's own cell, whose atoms were relaxed likewise, but on a k-mesh and with its symmetry kept. That hardly changed the gap.", "A charge of +3 isn't counted, since in r²SCAN the last carrier at +3 lies on the host, and is repelled by the defect.", "At each structure's end our DFT code searched for a lower electronic state, with the net spin free. The atoms were held in that search, so it can miss a state that is lower only once they have moved. For the states that count it found none more than 0.03 eV lower.", "At a charge of −3 the defect was also relaxed from the structure and spin that it has in DD-RSH-CAM, which gave no clearly lower state that it holds tightly. At a charge of −2 the defect was also relaxed from the structure and spin that it has in DD-RSH-CAM, which gave no clearly lower state that it holds tightly.", "With r²SCAN, VASP also relaxed the states that are stable or nearly so in a larger supercell, of 160 atoms whose images lie 15.0 Å apart, and corrected them likewise. That changed their energies by +0.12 eV at +3, +0.03 eV at +2, 0.00 eV at +1, −0.01 eV at 0, 0.00 eV at −1, +0.01 eV at −2 and +0.38 eV at −3. HSE06 wasn't run in that cell, and its energies at those charges are given the same changes. Any other charge takes the change of the nearest one that was repeated.", "As the Fermi level rises through the gap, the defect's charge seems to go from +3 to +2, then +1, then 0, then −1. (+3/+2) isn't settled, and came out 0.29 eV above the valence-band top and 5.36 eV below the conduction-band bottom. (+2/+1) lies 2.00 eV above the valence-band top and 3.65 eV below the conduction-band bottom. (+1/0) lies 2.65 eV above the valence-band top and 3.00 eV below the conduction-band bottom. (0/−1) lies 4.29 eV above the valence-band top and 1.36 eV below the conduction-band bottom.", "Counting from the valence-band top, the study from r²SCAN's energies, in the same gap, has (+3/+2) at 0.31 eV; (+2/+1) at 2.27 eV; (+1/0) at 2.93 eV; (0/−1) at 4.39 eV. Not all of that study's levels are settled.", "At a charge of +2, it has 4 O at 1.74 to 1.77 Å, where Y had 6 O at 2.25 to 2.33 Å (of which 2 O are now 2.64 Å away). At a charge of +3, with one unpaired electron and 77% of the atoms' spin on one O, it has 5 O at 1.73 to 2.34 Å, where Y had 6 O at 2.25 to 2.33 Å (of which 1 O is now 2.97 Å away). At a charge of +1, with one unpaired electron and 90% of the atoms' spin on one V, it has 6 O at 1.87 to 2.37 Å, where Y had 6 O at 2.25 to 2.33 Å. At a charge of 0, with two unpaired electrons and 93% of the atoms' spin on one V, it has 6 O at 2.07 to 2.27 Å, where Y had 6 O at 2.25 to 2.33 Å. At a charge of −1, with three unpaired electrons and 90% of the atoms' spin on one V, it has 6 O at 2.23 to 2.37 Å, where Y had 6 O at 2.25 to 2.33 Å.", "The defect's own relaxation in HSE06 gained 0.07 eV at +3, 0.09 eV at +2, 0.02 eV at +1, 0.00 eV at 0, 0.02 eV at −1, 0.02 eV at −2, 0.02 eV at −3 and 0.02 eV at −4.", "At a charge of +1 the defect can capture an electron from the conduction-band bottom, which frees 3.00 eV. The atoms then move, by 2.0 amu^½ Å in mass-weighted distance, and give 1.39 eV to phonons, so the emission peaks at 1.61 eV. Of that relaxation, 0.34 eV is the correction for the cell's size, mostly for the ions' polarisation beyond it. The motion and its forces are only those within the cell. By the forces that set off that motion, the phonons' mean energy is 71 meV, and so the Huang–Rhys factor is 20. That makes the band 0.74 eV wide at half its height in the cold, and 0.79 eV at 300 K. The two states' parabolas cross 0.47 eV up, which is the classical barrier to capture without light. Any error in HSE06's gap passes into these energies. Stiff modes rule the phonons' mean energy, so the Huang–Rhys factor is a lower bound. This isn't the light of a transition within V's own d or f shells, which wasn't calculated. This hybrid's light, as it's calculated here, wasn't checked against measurement.", "Where V has a partly filled d or f shell, its levels are less sure, since its starting structures and spins come from semilocal functionals, and a hybrid too can misplace such a shell. That near the valence-band top, and at so high a charge, (+3/+2) may not lie in the gap at all, given the error of the correction for the cell's size.", "HSE06 often makes so wide a gap too narrow, by a few tenths of an eV or, in the widest, by over 2 eV, so levels may lie further from one edge or both than is given, and one just inside the true gap may be missed.", "The search can miss holes that are trapped on separate anions, and the hybrid was given a further start for them only where its notes say so, on one choice of atoms. So a state with several holes may lie lower than any here, by some tenths of an eV or more, which would move or add levels on the valence band's side."], "on DD-RSH-CAM": ["Our DFT code then relaxed the perfect cell and eleven of the defect's structures in DD-RSH-CAM, on the same lattice. The perfect cell's atoms moved by up to 0.01 Å, which gained 0.03 eV, and the defect's structures were given the same moves beforehand. The valence-band top and the gap of 7.08 eV are DD-RSH-CAM's by our DFT code for the crystal's own cell, whose atoms were relaxed likewise, but on a k-mesh and with its symmetry kept. That hardly changed the gap. DD-RSH-CAM's share of exact exchange falls from 100% at short range to 27% at long range, which is the inverse of the crystal's electronic permittivity, and is half way between at 0.3 Å.", "A charge of +3 isn't counted, since in r²SCAN the last carrier at +3 lies on the host, and is repelled by the defect.", "At each structure's end our DFT code searched for a lower electronic state, with the net spin free. The atoms were held in that search, so it can miss a state that is lower only once they have moved. For the states that count it found none more than 0.03 eV lower.", "At a charge of −2 the defect was also relaxed from the structure and spin that it has in HSE06, which gave no clearly lower state that it holds tightly.", "With r²SCAN, VASP also relaxed the states that are stable or nearly so in a larger supercell, of 160 atoms whose images lie 15.0 Å apart, and corrected them likewise. That changed their energies by +0.12 eV at +3, +0.03 eV at +2, 0.00 eV at +1, −0.01 eV at 0, 0.00 eV at −1, +0.01 eV at −2 and +0.38 eV at −3. DD-RSH-CAM wasn't run in that cell, and its energies at those charges are given the same changes. Any other charge takes the change of the nearest one that was repeated.", "As the Fermi level rises through the gap, the defect's charge seems to go from +3 to +2, then +1, then 0, then −1, then −2. (+3/+2) isn't settled, and came out 1.67 eV above the valence-band top and 5.41 eV below the conduction-band bottom. (+2/+1) lies 2.38 eV above the valence-band top and 4.70 eV below the conduction-band bottom. (+1/0) lies 2.97 eV above the valence-band top and 4.12 eV below the conduction-band bottom. (0/−1) lies 5.16 eV above the valence-band top and 1.92 eV below the conduction-band bottom. (−1/−2) lies 7.03 eV above the valence-band top and 0.05 eV below the conduction-band bottom.", "Counting from the valence-band top, the study from r²SCAN's energies, in HSE06's gap of 5.7 eV, has (+3/+2) at 0.31 eV; (+2/+1) at 2.27 eV; (+1/0) at 2.93 eV; (0/−1) at 4.39 eV. That puts (+3/+2) 5.34 eV, (+2/+1) 3.39 eV, (+1/0) 2.72 eV and (0/−1) 1.27 eV below HSE06's conduction-band bottom. Not all of that study's levels are settled.", "At a charge of +2, it has 4 O at 1.72 Å, where Y had 6 O at 2.25 to 2.32 Å (of which 2 O are now 2.80 Å away), and lies 0.3 Å off the site. At a charge of +3, with one unpaired electron and 84% of the atoms' spin on one O, it has 5 O at 1.72 to 2.36 Å, where Y had 6 O at 2.25 to 2.32 Å (of which 1 O is now 2.99 Å away). At a charge of +1, with one unpaired electron and 90% of the atoms' spin on one V, it has 6 O at 1.85 to 2.35 Å, where Y had 6 O at 2.25 to 2.32 Å. At a charge of 0, with two unpaired electrons and 94% of the atoms' spin on one V, it has 6 O at 2.07 to 2.26 Å, where Y had 6 O at 2.25 to 2.32 Å. At a charge of −1, with three unpaired electrons and 92% of the atoms' spin on one V, it has 6 O at 2.25 to 2.39 Å, where Y had 6 O at 2.25 to 2.32 Å.", "The defect's own relaxation in DD-RSH-CAM gained 0.26 eV at +3, 0.30 eV at +2, 0.05 eV at +1, 0.01 eV at 0, 0.04 eV at −1, 0.10 eV at −2, 0.12 eV at −3 and 0.07 eV at −4.", "At a charge of +1 the defect can capture an electron from the conduction-band bottom, which frees 4.12 eV. The atoms then move, by 2.1 amu^½ Å in mass-weighted distance, and give 1.72 eV to phonons, so the emission peaks at 2.40 eV. Of that relaxation, 0.36 eV is the correction for the cell's size, mostly for the ions' polarisation beyond it. The motion and its forces are only those within the cell. By the forces that set off that motion, the phonons' mean energy is 75 meV, and so the Huang–Rhys factor is 23. That makes the band 0.85 eV wide at half its height in the cold, and 0.89 eV at 300 K. The two states' parabolas cross 0.83 eV up, which is the classical barrier to capture without light. Any error in DD-RSH-CAM's gap passes into these energies. Stiff modes rule the phonons' mean energy, so the Huang–Rhys factor is a lower bound. This isn't the light of a transition within V's own d or f shells, which wasn't calculated. This hybrid's light, as it's calculated here, wasn't checked against measurement.", "Where V has a partly filled d or f shell, its levels are less sure, since its starting structures and spins come from semilocal functionals, and a hybrid too can misplace such a shell. That near the conduction-band bottom, and at so high a charge, (−1/−2) may not lie in the gap at all, given the error of the correction for the cell's size.", "In the study in r²SCAN, the last electron at a charge of −2 is bound hardly more deeply, if at all, than one that traps itself in the perfect crystal, which gains perhaps 0.41 eV with its self-interaction avoided. So it may belong or pass to the host, and that charge may not be stable. In our tests on oxides of Zn, Cd or main-group metals, DD-RSH-CAM's gap was usually wider than the measured one, in nine of them by 0.7 eV on average. So this gap may be too wide, and levels may lie nearer one edge or both than is given.", "The search can miss holes that are trapped on separate anions, and the hybrid was given a further start for them only where its notes say so, on one choice of atoms. So a state with several holes may lie lower than any here, by some tenths of an eV or more, which would move or add levels on the valence band's side."]}, "run_times": ["HSE06 single point, with a search for lower states, in our DFT code, 2 runs (80 atoms): 388 to 2,266 s each on 8 vCPUs (AMD EPYC, Intel Xeon).", "HSE06 relaxation, with a search for lower states, in our DFT code, 12 runs (80 atoms): 232 to 7,935 s each on 8 vCPUs (AMD EPYC, Intel Xeon).", "HSE06 band edges of the host in our DFT code (40 atoms): 54 s on 16 vCPUs (AMD EPYC).", "HSE06 relaxation of the host's own cell in our DFT code (40 atoms): 318 s on 8 vCPUs (Intel Xeon).", "HSE06 band edges of the host in our DFT code (40 atoms): 151 s on 8 vCPUs (Intel Xeon).", "DD-RSH-CAM single point, with a search for lower states, in our DFT code, 2 runs (80 atoms): 528 to 3,087 s each on 8 vCPUs (AMD EPYC, Intel Xeon).", "DD-RSH-CAM relaxation, with a search for lower states, in our DFT code, 12 runs (80 atoms): 414 to 7,813 s each on 8 vCPUs (AMD EPYC, Intel Xeon).", "DD-RSH-CAM band edges of the host in our DFT code (40 atoms): 93 s on 16 vCPUs (AMD EPYC).", "DD-RSH-CAM relaxation of the host's own cell in our DFT code (40 atoms): 278 s on 8 vCPUs (AMD EPYC).", "DD-RSH-CAM band edges of the host in our DFT code (40 atoms): 675 s on 8 vCPUs (Intel Xeon).", "HSE06 single point of a reference in our DFT code, 2 runs (1 to 2 atoms): 21 to 32 s each on 8 vCPUs (AMD EPYC).", "r²SCAN single point, with a search for lower states, in our DFT code, 6 runs (80 atoms): 51 to 228 s each on 8 vCPUs (AMD EPYC, Intel Xeon).", "r²SCAN single point of a reference in our DFT code, 2 runs (1 to 2 atoms): 3 to 11 s each on 8 vCPUs (AMD EPYC, Intel Xeon).", "G₀W₀ of the host in our DFT code (40 atoms): 73 s on 16 vCPUs (Intel Xeon).", "G₀W₀ of a doped supercell in our DFT code (80 atoms): 130 s on 16 vCPUs (AMD EPYC)."]}